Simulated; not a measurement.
{"formula": "CrMn4Al3", "space_group": "P4/mmm", "property": "electric field gradients and quadrupole couplings", "method": {"name": "r²SCAN", "program": "dft", "known_error": "In our tests on 74 crystals, none a known magnet or with a U, 83 quadrupole couplings lay typically 10% from the measured ones, but small ones can be far off, and in four salts with nearly degenerate d orbitals Fe's Mössbauer splittings were mostly 1.6 to 3 times too large."}, "notes": ["The gradients are for atoms at rest. Vzz is the tensor's principal value of largest size. A coupling is the size of eQVzz/h, for the isotope's tabulated quadrupole moment Q (Stone, IAEA, INDC(NDS)-0833, 2021). A site's number counts its element's sites in the structure's order.", "The gradients are those of the magnetic state, whose order, uneven filling of the orbitals or slight distortion can give a site a gradient or an asymmetry that the structure's symmetry forbids. Where it makes a site's atoms differ, the largest is given. An NQR line leaves out the hyperfine field of that order, which would split it.", "The remaining notes are on the crystal's structure and ground state.", "r²SCAN puts the magnetic metals Cr, Fe and Co too low in energy beside many of their compounds, so one that has been made can seem unstable, most of all where that element is among its competing phases.", "r²SCAN can give a metal moments that are too large, or that the real one lacks, and can choose the wrong order.", "r²SCAN's large moments on Mn made several metals' volumes over 5% too large in our tests."], "caution": "Some of these results are doubtful; see the notes after them.", "values": {"sites": {"Cr": {"Vzz_1e21_V_per_m2": null}, "Mn1": {"Vzz_1e21_V_per_m2": 2.34, "asymmetry": 0.0, "isotope": "55Mn", "quadrupole_coupling_size_MHz": 18.7, "highest_NQR_line_MHz": 5.6}, "Mn2": {"Vzz_1e21_V_per_m2": 4.82, "asymmetry": 0.0, "isotope": "55Mn", "quadrupole_coupling_size_MHz": 38.5, "highest_NQR_line_MHz": 11.5}, "Al1": {"Vzz_1e21_V_per_m2": -0.59, "asymmetry": 0.0, "Vzz_axis": "along c", "isotope": "27Al", "quadrupole_coupling_size_MHz": 2.09, "highest_NQR_line_MHz": 0.628}, "Al2": {"Vzz_1e21_V_per_m2": -0.32, "asymmetry": 0.0, "Vzz_axis": "along c", "isotope": "27Al", "quadrupole_coupling_size_MHz": 1.14, "highest_NQR_line_MHz": 0.343}}}, "structure": {"cell": {"a": 2.817, "c": 13.87}, "sites": [["Cr", "1a", 0, 0, 0], ["Mn", "2h", 0.5, 0.5, 0.1197], ["Mn", "2h", 0.5, 0.5, 0.3728], ["Al", "1b", 0, 0, 0.5], ["Al", "2g", 0, 0, 0.2441]], "relaxed_in": "r²SCAN", "starting_structure": "a calculated one from the Alexandria database"}, "ground_state": {"method": "r²SCAN", "program": "dft", "energy_above_hull_meV_per_atom": 40, "magnetic_order": "antiferromagnetic"}, "notes_on_the_results": {"notes": ["In 10²¹ V/m², Vzz comes out as +0.25 (asymmetry 0.00) at Cr. That isn't given as a value, since it changes much with the k-points.", "At Al2, a coarser mesh of k-points changes the gradient by 8%.", "By Löwdin's projections, Al1's p orbital along the axis of Vzz holds 0.93 electrons, and the two across it 0.83 each on average; Al2's p orbital along the axis of Vzz holds 0.96 electrons, and the two across it 0.84 each on average. These counts move charge from anions to cations, so they compare only between sites with like neighbours, and to about 0.03 electron. In our tests an imbalance of under 0.2 electron followed the gradient poorly.", "At Mn1 and Mn2, a coarser mesh of k-points may change the gradient by up to a quarter, or by 0.04 × 10²¹ V/m² where it is small."]}, "run_times": {"this_property": ["r²SCAN single point with electric field gradients, 2 runs (16 atoms, spin-polarised): 23 s (392 k-points) and 38 s (1,024 k-points) on 16 vCPUs (AMD EPYC).", "r²SCAN single point (16 atoms, 392 k-points, spin-polarised): 26 s on 16 vCPUs (AMD EPYC).", "Together these used 23 vCPU-minutes."]}}